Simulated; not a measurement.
{"formula": "Sm2RuGe2", "space_group": "C2/m", "property": "orbital make-up of the electronic states", "method": {"name": "r²SCAN, with Löwdin's projections of the states", "program": "our DFT code", "known_error": "In our tests on 61 crystals, our DFT code and VASP agreed within 0.05 eV on a centre and 1 point on a share nine times in ten, but another choice of orbitals often changes a share by 10 to 60% of itself, and typically moves a centre by 0.1 eV, or by 0.3 for an early metal's d and 0.7 for a metal's p."}, "notes": ["Our DFT code projects the states on free atoms' orbitals, made orthogonal by Löwdin's method, and our own script averages over energy, so counts and shares are approximate.", "A shell's centre is the mean energy of the middle 80% of its filled states, over all its element's atoms, and its marks are the means around their 10% and 90% points. Its count includes its share of the bonds, so a formally empty shell has one too.", "Energies are from the Fermi level, and states are counted down to −12 eV, or −17 for Sm 5d, Ge 4s and Ge 4p. A shell may have gaps between its marks, so its centre is a mean and needn't be a level. Weight in a distant band can pull a mark far out, and the centre too.", "Densities of states are of both spins, and are converged to about 5%, except beside narrow peaks and in dips. Those at the Fermi level are averaged over about 0.1 eV, so beside a steep edge they take in its tail.", "The rest of the states lies in shells that aren't named, such as most elements' outer s, or in no orbital, as between the atoms. Most metals' empty p shells aren't projected on, so their neighbours' counts and shares take in part of that weight.", "The d shell of Sm is wide enough to take in part of the neighbours' states, so its weight in the filled states and at the Fermi level can be too high.", "The remaining notes are on the crystal's structure and ground state.", "Sm is calculated as trivalent, with its 4f electrons held in the core, so their moment and levels are left out. Its PAW file is pslibrary's, regenerated with an added f projector that was set by agreement with VASP."], "caution": "The crystal's structure or ground state is in some doubt; see the notes after the results.", "values": {"filled_shells": {"Sm 5d": {"electrons_per_atom": 2.1, "centre_eV": -2.11, "lower_mark_eV": -6.8, "upper_mark_eV": -0.4}, "Ru 4d": {"electrons_per_atom": 7.4, "centre_eV": -2.2, "lower_mark_eV": -4.2, "upper_mark_eV": -0.7}, "Ge 4s": {"electrons_per_atom": 1.3, "centre_eV": -8.76, "lower_mark_eV": -9.8, "upper_mark_eV": -5.6}, "Ge 4p": {"electrons_per_atom": 2.8, "centre_eV": -2.75, "lower_mark_eV": -4.7, "upper_mark_eV": -0.9}}, "states_at_the_fermi_level_per_eV_per_atom": 0.56, "mean_states_per_eV_per_atom_in_ranges_from_the_fermi_level": {"−1.5 to 0 eV": 0.76, "−0.3 to 0 eV": 0.49, "0 to 0.3 eV": 0.57, "0 to 1.5 eV": 0.56}, "shares_at_the_fermi_level_percent": {"Sm 5d": 53, "Ru 4d": 23, "Ge 4p": 16, "Ge 4s": 2, "the rest": 6}, "states_at_the_fermi_level_per_eV_per_atom_of_its_element": {"Sm 5d": 0.75, "Ru 4d": 0.65, "Ge 4s": 0.022, "Ge 4p": 0.22}}, "structure": {"cell": {"a": 11.024, "b": 4.314, "c": 10.427, "beta": 119.22}, "sites": [["Sm", "4i", 0.0018, 0, 0.1735], ["Sm", "4i", 0.1849, 0, 0.6082], ["Ru", "4i", 0.2731, 0, 0.1241], ["Ge", "4i", 0.3473, 0, 0.933], ["Ge", "4i", 0.4948, 0, 0.6273]], "relaxed_in": "r²SCAN", "starting_structure": "a measured one from the Crystallography Open Database"}, "ground_state": {"method": "r²SCAN", "program": "our DFT code", "energy_above_hull_meV_per_atom": 16, "magnetic_order_without_4f_moments": "ferromagnetic", "kind_of_order_is_decided_in_this_method": false}, "notes_on_the_results": {"notes": ["Within 1.5 eV of the Fermi level the density of states, per eV and atom and averaged over about 0.1 eV, is highest (0.97) at −1.10 eV. Within 1.5 eV of the Fermi level it is lowest (0.40) at +1.45 eV.", "The remaining notes are on the crystal's structure and ground state.", "The magnetic order is undecided, since the lowest states are too close to rank with confidence. DFT often gives a metal weak moments, outside its 4f shells, that the real one lacks, so this one's may not be real."]}, "run_times": {"this_property": ["Our DFT code, r²SCAN single point with density of states, 2 runs (10 atoms, 9×9×9 k-mesh, 17×17×17 k-mesh for the density of states, spin-polarised): 4.4 to 4.8 min each on 16 vCPUs (AMD EPYC)."]}}